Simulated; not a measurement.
{"formula": "Sr3Mg2In7", "space_group": "R-3m", "property": "orbital make-up of the electronic states", "method": {"name": "r²SCAN, with Löwdin's projections of the states", "program": "our DFT code", "known_error": "In our tests on 61 crystals, our DFT code and VASP agreed within 0.05 eV on a centre and 1 point on a share nine times in ten, but another choice of orbitals often changes a share by 10 to 60% of itself, and typically moves a centre by 0.1 eV, or by 0.3 for an early metal's d and 0.7 for a metal's p."}, "notes": ["Our DFT code projects the states on free atoms' orbitals, made orthogonal by Löwdin's method, and our own script averages over energy, so counts and shares are approximate.", "A shell's centre is the mean energy of the middle 80% of its filled states, over all its element's atoms, and its marks are the means around their 10% and 90% points. Its count includes its share of the bonds, so a formally empty shell has one too.", "Energies are from the Fermi level, and states are counted down to −17 eV. A shell may have gaps between its marks, so its centre is a mean and needn't be a level. Weight in a distant band can pull a mark far out, and the centre too.", "Densities of states are of both spins, and are converged to about 5%, except beside narrow peaks and in dips. Those at the Fermi level are averaged over about 0.1 eV, so beside a steep edge they take in its tail.", "The rest of the states lies in shells that aren't named, such as most elements' outer s, or in no orbital, as between the atoms. Most metals' empty p shells aren't projected on, so their neighbours' counts and shares take in part of that weight.", "The empty d shell of Sr is projected on for the shares, and not for the counts.", "The d shell of Sr is wide enough to take in part of the neighbours' states, so its weight at the Fermi level can be too high.", "These states are calculated without spin–orbit coupling, which would split In 5p."], "values": {"filled_shells": {"In 5s": {"electrons_per_atom": 1.3, "centre_eV": -5.47, "lower_mark_eV": -8.3, "upper_mark_eV": -1.6}, "In 5p": {"electrons_per_atom": 2.6, "centre_eV": -2.66, "lower_mark_eV": -6.6, "upper_mark_eV": -0.6}}, "states_at_the_fermi_level_per_eV_per_atom": 0.4, "mean_states_per_eV_per_atom_in_ranges_from_the_fermi_level": {"−1.5 to 0 eV": 0.43, "−0.3 to 0 eV": 0.36, "0 to 0.3 eV": 0.45, "0 to 1.5 eV": 0.42}, "shares_at_the_fermi_level_percent": {"In 5p": 51, "Sr 4d": 26, "In 5s": 14, "the rest": 9}, "states_at_the_fermi_level_per_eV_per_atom_of_its_element": {"Sr 4d": 0.42, "In 5s": 0.095, "In 5p": 0.36}}, "structure": {"cell": {"a": 6.313, "c": 29.103}, "sites": [["Sr", "3a", 0, 0, 0], ["Sr", "6c", 0, 0, 0.1415], ["Mg", "6c", 0, 0, 0.3356], ["In", "3b", 0, 0, 0.5], ["In", "18h", 0.1625, 0.8375, 0.2513]], "relaxed_in": "r²SCAN", "starting_structure": "a calculated one from the Alexandria database"}, "ground_state": {"method": "r²SCAN", "program": "our DFT code", "energy_above_hull_meV_per_atom": 75, "magnetic_order": "none"}, "notes_on_the_results": {"notes": ["Within 1.5 eV of the Fermi level the density of states, per eV and atom and averaged over about 0.1 eV, is highest (0.62) at the lower end of that range. Within 1.5 eV of the Fermi level it is lowest (0.33) at +0.65 eV."]}, "run_times": {"this_property": ["Our DFT code, r²SCAN single point with density of states, 2 runs (12 atoms, 7×7×7 k-mesh, 12×12×12 k-mesh for the density of states): 40 to 43 s each on 16 vCPUs (AMD EPYC).", "Of these, the runs added for the analysis of the shells (methods run: r²SCAN) used 11 vCPU-minutes.", "Of these, the runs added for the analysis of the Fermi level (methods run: r²SCAN) used 11 vCPU-minutes.", "A calculation may also rest on runs that weren't added for it."]}}